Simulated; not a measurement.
{"formula": "V6CN3", "space_group": "R3", "property": "Bader charges", "method": {"name": "r²SCAN, with Bader's analysis of the density", "program": "our DFT code", "known_error": "In our tests on over 100 crystals, our DFT code's and VASP's mean charges of an element differed by 0.01 e in the median, and by about 0.3 e at most, in perchlorates, where our DFT code's match a calculation with all the electrons."}, "notes": ["A Bader charge is not an oxidation state: in a salt it's usually smaller, and in an alloy it also counts how the atoms share the space.", "Our own script averages the atoms' charges, and gives any maximum of the density on a bond between two like atoms of a non-metal or metalloid to those atoms.", "Electrons between the atoms, as in an electride, count as an atom's unless the density has a maximum there."], "structure": {"cell": {"a": 4.917, "c": 14.075}, "sites": [["V", "9b", 0.0027, 0.6786, 0], ["V", "9b", 0.0025, 0.3211, 0.5001], ["C", "3a", 0, 0, 0.0929], ["N", "3a", 0, 0, 0.4077], ["N", "3a", 0, 0, 0.5931], ["N", "3a", 0, 0, 0.9076]], "relaxed_in": "r²SCAN", "starting_structure": "a calculated one from the Alexandria database"}, "values": {"mean_charges_e": {"V": 1.18, "C": -1.86, "N": -1.74}, "mean_basin_volumes_Å3": {"V": 9.8, "C": 10.7, "N": 9.6}}, "ground_state": {"method": "r²SCAN", "program": "our DFT code", "energy_above_hull_meV_per_atom": 46, "magnetic_order": "none"}, "run_times": {"this_property": ["Our DFT code, r²SCAN single point with Bader charges (10 atoms, 10×10×10 k-mesh): 15 s on 16 vCPUs (AMD EPYC)."]}}